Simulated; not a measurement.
{"formula": "Er2Ru3Ge5", "space_group": "Ibam", "property": "relaxed structure and formation energy", "method": {"name": "r²SCAN", "program": "our DFT code", "known_error": "On compounds of trivalent lanthanides with 4f in the core in our tests, it missed measured volumes by 1.5% and five formation enthalpies by 0.1 eV per atom on average. Its competing phases and elements may have used any of our builds. Put on one zero, their energies agreed within 0.13 meV per atom in nine of ten, but about one magnetic run in fifty ended in another state."}, "notes": ["A learned potential took the relaxation's first steps, and DFT finished it. No distortion of lower symmetry was looked for, except any that an order of spins or orbitals brings, so the crystal may be unstable against one.", "The hull is built from a list of measured and predicted phases of these elements, in the same method. Most of those were relaxed by a learned potential and then loosely by DFT, which in a few left the potential's cell as it was.", "The states at the Fermi level are averaged over about 0.1 eV.", "A label such as Ru1 counts that element's sites, in the structure's order.", "The formation energy is relative to hcp Er (taken without spin, though weak 5d moments would lower that metal by about 20 meV per atom in r²SCAN with 4f frozen), hcp Ru and diamond Ge.", "Er is calculated as trivalent, with its 4f electrons held in the core, so their moment and levels are left out. Its PAW file is pslibrary's, regenerated with an added f projector that was set by agreement with VASP.", "Holding 4f in the core leaves false steps in formation energy from one lanthanide to the next. The energy above the hull mostly cancels these steps. A frozen 4f shell overstates the lanthanides' contraction."], "structure": {"cell": {"a": 9.764, "b": 12.407, "c": 5.707}, "sites": [["Er", "8j", 0.2308, 0.3596, 0], ["Ru", "4a", 0, 0, 0.25], ["Ru", "8j", 0.0915, 0.6478, 0], ["Ge", "4b", 0.5, 0, 0.25], ["Ge", "8g", 0, 0.2068, 0.25], ["Ge", "8j", 0.1758, 0.0877, 0]], "relaxed_in": "r²SCAN", "before_relaxation": {"source": "a calculated one from the Materials Project", "space_group": "Ibam", "cell": {"a": 9.833, "b": 12.458, "c": 5.751}, "sites": [["Er", "8j", 0.2317, 0.3622, 0], ["Ru", "4a", 0, 0, 0.25], ["Ru", "8j", 0.0926, 0.6473, 0], ["Ge", "4b", 0.5, 0, 0.25], ["Ge", "8g", 0, 0.2079, 0.25], ["Ge", "8j", 0.1749, 0.0887, 0]]}}, "values": {"formation_energy_eV_per_atom": -0.668, "energy_above_hull_meV_per_atom": 0, "band_gap_eV": 0.0, "states_at_fermi_level_per_eV_per_atom": 0.14, "unenhanced_sommerfeld_coefficient_mJ_per_K2_per_mol_of_atoms": 0.34, "density_g_per_cm3": 9.62, "volume_Å3_per_atom": 17.29, "magnetic_order_without_4f_moments": "none", "dimensions_of_bonding": 3, "is_polar": false, "nearest_neighbours_Å": {"Ru–Ge": 2.39, "Er–Ge": 2.97}, "neighbours": {"Er": "10 Ge at 2.97 to 3.42 Å and 4 Ru (2 at 3.15 and 2 at 3.16 Å)", "Ru1": "6 Ge (4 at 2.48 and 2 at 2.57 Å) and 2 Ru at 2.85 Å", "Ru2": "5 Ge (1 at 2.39, 2 at 2.47 and 2 at 2.49 Å) and 4 Er (2 at 3.15 and 2 at 3.16 Å)", "Ge1": "4 Ru at 2.49 Å, 2 Ge at 2.85 Å and 4 Er at 3.19 Å", "Ge2": "3 Ru (2 at 2.47 and 1 at 2.57 Å), 4 Ge (2 at 2.68 and 2 at 2.85 Å) and 4 Er (2 at 3.10 and 2 at 3.27 Å)", "Ge3": "3 Ru (1 at 2.39 and 2 at 2.48 Å), 2 Ge at 2.68 Å and 4 Er (1 at 2.97, 2 at 3.07 and 1 at 3.42 Å)"}, "shortest_distances_of_other_pairs_Å": {"Er–Er": 3.96}, "lowest_mixture_of_other_formulas": [{"formula": "Er3Ru2Ge4", "space_group": "C2/m", "share_of_atoms": 0.562, "formation_energy_eV_per_atom": -0.823, "structure_is_by_analogy": true}, {"formula": "Ru2Ge3", "space_group": "Pbcn", "share_of_atoms": 0.375, "formation_energy_eV_per_atom": -0.326, "structure_is_from": "the Materials Project"}, {"formula": "ErRu2Ge2", "space_group": "I4/mmm", "share_of_atoms": 0.062, "formation_energy_eV_per_atom": -0.694, "structure_is_from": "the Materials Project"}], "energy_above_that_mixture_meV_per_atom": -39}, "notes_on_the_results": {"notes": ["Learned potentials relaxed some other structures of this formula and put them higher, and DFT didn't calculate them, so one may still be lower. The nearest is in space group P4/mnc, and is estimated to lie about 15 meV per atom higher.", "The relaxed crystal is itself among the listed phases, one from the Materials Project, and the Materials Project or the COD lists a sample in its space group.", "No lower state came from starting with parallel spins.", "It has no gap, as the valence and conduction bands overlap, by at least 0.38 eV."]}, "run_times": {"relaxation_and_ground_state": ["The learned potential PET-OMat, first guess at the structure, which DFT may not use (20 atoms): 11 s on 4 vCPUs (AMD EPYC).", "Our DFT code, r²SCAN single point, 2 runs (20 atoms): 21 s (96 k-points, light settings) and 25 s (32 k-points, spin-polarised) on 4 vCPUs (AMD EPYC).", "Our DFT code, r²SCAN single point, 3 runs (20 atoms): from 11 s (96 k-points, spin-polarised, light settings) to 21 s (288 k-points) on 16 vCPUs (AMD EPYC), summing to 46 s.", "Our DFT code, r²SCAN relaxation, 2 runs (20 atoms): 14 s (72 k-points, 5 steps) and 18 s (135 k-points, 3 steps) on 16 vCPUs (AMD EPYC).", "Our DFT code, r²SCAN single point with band energies, 4 runs (20 atoms, 144 k-points): from 15 s (bands at 14 k-points) to 93 s (bands at 358 k-points) on 16 vCPUs (AMD EPYC), summing to 2.6 min.", "Together these used 66 vCPU-minutes."]}}